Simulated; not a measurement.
{"title": "Selective deposition: MoO₂Cl₂ [dichlorodioxomolybdenum] on a layer of the inhibitor HBpin [pinacolborane] on amorphous SiO₂ with 4.1 OH per nm²", "layer": {"each_molecule_binds_by": "HBpin + H* → BC₆H₁₂O₂* + H₂", "molecules_in_the_full_cell": 4, "molecules_per_nm2": 2.8, "note": "The layer is taken as given here, whether or not it would form and last at a process's temperature."}, "notation": "A star marks what is bound to the surface, and an inhibitor's group is written as its formula in square brackets.", "series": [{"series": "Selective deposition: MoO₂Cl₂ [dichlorodioxomolybdenum] on a layer of HBpin [pinacolborane] on each surface", "what_changes": "the surface"}, {"series": "Selective deposition: each precursor on a layer of HBpin [pinacolborane] on amorphous SiO₂ with 4.1 OH per nm²", "what_changes": "the precursor"}, {"series": "Selective deposition: MoO₂Cl₂ [dichlorodioxomolybdenum] on a layer of each inhibitor on amorphous SiO₂ with 4.1 OH per nm²", "what_changes": "the inhibitor"}], "method": {"slab": "The slab was cut from a glass that the learned potential PET-MAD-S 1.6 quenched from the melt, and that r²SCAN+rVV10 relaxed to zero stress. Its lower part is held, and the cut bonds there are capped with H or OH. That potential chose which silanols to condense, and annealed the top, and r²SCAN+rVV10 then chose among several forms. Learned potentials proposed the layer's packing. For this record DFT relaxed all but the 34 held atoms of the slab's 181 (B₄Si₂₉C₂₄H₅₆O₆₈), in a periodic cell of 12.05 by 12.04 Å at 91° (1.45 nm²) that is 30 Å high. Those atoms and that height are the full layer's.", "dft": "Plane-wave PAW DFT, with a cutoff of 540 eV (around which the plane waves fade out), the Γ point alone, Gaussian smearing of 0.01 eV and a dipole correction. Each gas is one molecule in a box, at the same cutoff. Structures were converged on r²SCAN+rVV10's own forces, to 0.05 eV/Å, or at worst 0.1, unless a doubt says otherwise, by our optimiser, in which a learned potential only chooses the next point. Each energy is then a single point with a search for lower electronic states, magnetic ones included. The values in HSE06-D3(BJ), optB88-vdW, rev-vdW-DF2 and ωB97M-V are such single points on r²SCAN+rVV10's structures, and not those methods' own minima or saddles.", "search": "The structures were proposed by the potential PET-MAD (PET-MAD-S 1.6, learned from r²SCAN without spin), with D3(BJ) added. For binding, the whole precursor was dropped on the layer from up to 32 starts, and the lowest were briefly annealed with the layer. A reaction's own start counts as bound too, unless the potential's way in to it has a hump that would hinder it. A lower start behind such a hump is noted, or listed as a reaction if it binds by over 1.8 eV. Each search's energies count from the lowest, in DFT, of a few forms of the layer alone, among them any lower one that it had itself made. These reactions were searched, unless a note says otherwise: up to three sorts with the face itself, at the roomiest places that the layer leaves, and the likeliest of a few sorts of attack on the inhibitor. For each, the precursor was lowered into the layer from up to 32 starts, held with its bonds half made, and annealed. The lowest structures were climbed to saddles, or scanned along those bonds. Where the top was low, the precursor was also drawn back out by stages, to look for a higher point on its way in. DFT then converged the best path's top and its products, but didn't follow the path between them. A saddle has a negative curvature in DFT along the reacting bonds, and may have soft unstable motions besides. Where none was reached, the top is a structure that springs held, without the springs' energy, which can lie above or below the true saddle. Where the way in has a top too, the values are for the one whose free energy at 500 K is estimated to be higher, and each rate takes whichever is higher by its own method and temperature. A second learned potential also annealed some of the best structures, and its structure is used where DFT found that clearly lower. A lower pose or path, or another reaction altogether, may exist.", "states": "All of these are r²SCAN+rVV10's, unless a key names another method. An atom's number is its place in the cell, and a bonded neighbour is any atom within about 1.3 times the sum of the covalent radii, which at a saddle can be a mere contact. Energies count from the surface before the step, with any arriving gas far away. A slab's gap and edges are those of the whole thin slab at its k-points, surface states and underside included, so they aren't the material's own. The dipole is the whole cell's, and is positive where its positive end is on top. The room above a site is the mean distance to the inhibitors' nearest heavy atom from points 1.5, 3 and 4.5 Å above it, each counted up to 6 Å. Positions are those of the precursor and the atoms that hold it, with the vacuum along +z.", "rates": "Rates are by transition-state theory, from each named method's energies on r²SCAN+rVV10's structures, with a value for each temperature. The spread is the range of the methods' logarithms. rev-vdW-DF2 and optB88-vdW are close kin, so their agreement shows little. Gases are ideal, with their translation, rigid rotation, symmetry number and spin. Calculated vibrations are r²SCAN+rVV10's harmonic ones, of the whole molecule and of the surface's light atoms that it engages. A small imaginary one counts as real, and any under 50 cm⁻¹ is raised to that. Estimated vibrations come from a rule of ours, which turns a gas's rigid motions into soft vibrations and is fitted to calculated ones, so their prefactors are only typical ones. On 919 calculated states, most of them outside that fit, it misses the free energy's thermal part by 12% on average (about 13-fold in a rate at 280 °C), and by far more with bulky ligands, so it's shifted to match a like calculated state where there is one. Every site is taken to cover 0.2 nm², to match the calculated one, to ignore its neighbours and to trap each molecule that strikes it while it's empty. Desorption follows from that by detailed balance. “At once” marks a constant over kT/h, about 10¹³ s⁻¹, where this theory fails and no spread is given. A reaction's rate is how fast an unreacted site is converted for good, if that were its only reaction. A product can fall back until its by-product leaves, or until a further step uses it up, which is assumed to take a second. Only the time that a site spends unreacted is counted, so a rate can exceed that step's. The rate includes the wait for a molecule, so it can't exceed the collisions, and methods that all reach that limit may still differ on the barrier. Tunnelling, other conformers and a weakly bound molecule's free gliding are left out, so the spread isn't the whole error. These are single steps on an ideal face, and not rates of growth."}, "known_errors": ["This method's transition states missed our check against measurements: r²SCAN+rVV10 put 18 of 19, mostly of small molecules on silicon and metals, lower against the gas than experiments do, and was off by 0.38 eV on average (76% of their mean size, or 3.7 decades in a rate at 250 °C), and rev-vdW-DF2 by 0.30 eV (59%). A second check judged r²SCAN+rVV10's mean errors by pass marks that we fixed beforehand. Its measurements are mostly of small molecules, and its desorptions mostly of weakly bound ones, near 200 K. The 55 free-energy barriers to desorption from metals were 22% off, mostly too high, which passes, but is no better than guessing one value for all (rev-vdW-DF2 was 30% off, mostly too low, and misses). Without Au and Ag r²SCAN+rVV10's error is 32%, which would miss. The 31 on bare oxides and graphite were 18% off, which passes (rev-vdW-DF2 was 29% off, and misses). The 20 prefactors of desorption were 1.5 decades off, mostly too high, which only just passes, but is no better than guessing one value for all. The 16 free-energy barriers to a first reaction on metals were 26% off, mostly too low, which misses (rev-vdW-DF2 was 26% off, mostly too low, and misses). The 14 free-energy barriers to a layer's decomposition on metals were 51% off, mostly too high, which misses, and is no better than guessing one value for all (rev-vdW-DF2 was 50% off, and misses). The worst was four times too high, in a perfect layer that left its fragments no free site, and 3 more layers gave no value. The 10 chances that a precursor reacts at a collision were 4.2 decades off, too high in 8, which misses, and is no better than guessing one value for all (rev-vdW-DF2 was 4.0 decades off, too high in 8, and misses). About half of those references are our estimates from the dose that saturates a face, whereas the calculation is for its best site. The 12 chances that H₂ or CH₄ reacts at a collision with a metal were 1.6 decades off, too high in 12, which passes (rev-vdW-DF2 was 1.0 decades off, too high in 10, and passes). The 43 full layers' densities were 27% off, which misses. On metals the outcome was right for 42 of 43 molecules that react on heating, and 18 of 27 that leave whole, which misses. Another 5 of its slowest cases hadn't ended. No rate was checked for a precursor of Mo, Ru or Hf, on a native oxide, or for any precursor on a layer.", "The layer is one packing in a small periodic cell, on an ideal slab, and a missing molecule repeats in every cell. A real layer has a range of gaps, and boundaries and dirt, and can spread aside to make room. A co-reactant can also change it, as by hydrolysing a silane's remaining ligands. So these numbers don't say whether a real film grows. No barrier in a layer has been checked against a measurement.", "Forty cases on layers were searched again, from another seed and with twice the effort. In r²SCAN+rVV10, 76 bound states moved by 0.06 eV on average (5% of the binding), and three were lower by 0.2 to 0.9 eV. 126 reactions' tops moved by 0.15 eV (13% of their mean distance from the gas's level): 12 were lower by 0.2 to 1.3 eV, and 14 higher by 0.2 to 1.0. So the fastest rate at 250 °C moved over a hundredfold on 17 of 75 faces. Both searches share their potentials and their rules for sites, and can miss the same path.", "Outside the rates, energies are electronic ones, extrapolated to no smearing, with no zero-point, thermal or entropy terms and no spin–orbit coupling. They hold for this slab and coverage, and the slab's size wasn't varied for this case.", "These are calculated steps on ideal slabs, and no forecast of whether or where a film grows, even where the methods agree. A rule that we built on such steps called 22 of 50 published cases of selective deposition rightly (44%), where always saying “no selectivity” gets 25.", "The SiO₂ slab isn't in its lowest form. The values here count from the slab as it was prepared, unless they say otherwise."], "doubts": ["This is one patch of 1.5 nm² of one glass, whose sites differ from each other and from other patches'. It has strained small rings, and hollows about 5 Å deep."], "on_the_full_layer": {"the_layer_alone": {"room_above_the_roomiest_site_Å": 3.0, "gap_eV": {"r²SCAN+rVV10": 5.43, "HSE06-D3(BJ)": 6.38}, "band_edges_from_the_vacuum_eV": {"r²SCAN+rVV10": {"highest_filled": -6.16, "lowest_empty": -0.73}, "HSE06-D3(BJ)": {"highest_filled": -6.93, "lowest_empty": -0.55}}, "dipole_e_Å": 0.43}, "binding": {"value": {"quantity": "adsorption energy of the whole precursor, which is negative where it binds", "eV": {"r²SCAN+rVV10": -0.47, "HSE06-D3(BJ)": -0.54, "optB88-vdW": -0.6, "rev-vdW-DF2": -0.38, "ωB97M-V": -0.51}, "agreement": "The slab's 5 methods with dispersion agree on the sign, and span 0.22 eV, or 47% of r²SCAN+rVV10's value."}, "held_by": "no bond or hydrogen bond, going by distances", "shortest_distances_Å": {"its Mo to an inhibitor's H": 2.95}, "height_of_its_Mo_above_the_undisturbed_layer's_highest_heavy_atom_Å": 0.3, "bader_charge_of_the_bound_molecule_e": -0.01, "notes_on_the_results": {"doubts": ["The search met a form of the layer that lies 0.15 eV below the one that it was given, and its energies count from that."]}}, "reactions": [{"sort": "exchange of its Cl with the face's O–H", "equation": "O–H* + MoO₂Cl₂ → O–MoO₂Cl* + HCl", "outcome": "DFT converged a saddle, which in the learned potential leads from the whole precursor to the products. On the way in between the inhibitors, the potential found no hump that lay above both its own top of the reaction and a level 1.1 eV under the gas.", "values": [{"quantity": "energy of the saddle, from the layer and the gas apart", "eV": {"r²SCAN+rVV10": 1.14, "HSE06-D3(BJ)": 1.22, "optB88-vdW": 1.14, "rev-vdW-DF2": 1.48, "ωB97M-V": 1.04}, "agreement": "The slab's 5 methods with dispersion agree on the sign, and span 0.44 eV, or 39% of r²SCAN+rVV10's value."}, {"quantity": "barrier, from the bound precursor to the saddle", "eV": {"r²SCAN+rVV10": 1.61, "HSE06-D3(BJ)": 1.76, "optB88-vdW": 1.75, "rev-vdW-DF2": 1.86, "ωB97M-V": 1.55}, "agreement": "The slab's 5 methods with dispersion span 0.31 eV, or 19% of r²SCAN+rVV10's value."}, {"quantity": "reaction energy with all the products on the surface, from the layer and the gas apart", "eV": {"r²SCAN+rVV10": 0.99, "HSE06-D3(BJ)": 1.06, "optB88-vdW": 1.0, "rev-vdW-DF2": 1.35, "ωB97M-V": 0.85}, "agreement": "The slab's 5 methods with dispersion agree on the sign, and span 0.50 eV, or 51% of r²SCAN+rVV10's value."}, {"quantity": "reaction energy with its last product in the gas, from the layer and the gas apart", "eV": {"r²SCAN+rVV10": 0.96, "HSE06-D3(BJ)": 0.95, "optB88-vdW": 0.94, "rev-vdW-DF2": 1.19, "ωB97M-V": 0.82}, "agreement": "The slab's 5 methods with dispersion agree on the sign, and span 0.37 eV, or 39% of r²SCAN+rVV10's value."}], "states": [{"state": "the reaction's top", "energy_eV": 1.14, "lengths_Å": {"H91–Cl186": 1.38, "Mo182–O90": 2.02, "O90–H91": 1.45, "Mo182–Cl186": 2.63}, "height_of_its_Mo_above_the_undisturbed_layer's_highest_heavy_atom_Å": -3.2, "bonded_neighbours_Å": {"O90": "Si69 1.63, Mo182 2.02", "H91": "Cl186 1.38", "Mo182": "O184 1.68, O183 1.69, O90 2.02, Cl185 2.27, Cl186 2.63", "Cl186": "H91 1.38, Mo182 2.63"}, "bader_charges_e": {"O90": -1.44, "H91": 0.48, "Mo182": 2.56, "Cl186": -0.41}, "gap_eV": {"r²SCAN+rVV10": 2.23, "HSE06-D3(BJ)": 3.34}, "dipole_e_Å": 0.24}, {"state": "the products on the surface", "energy_eV": 0.99, "lengths_Å": {"H91–Cl186": 1.33, "Mo182–O90": 1.91, "O90–H91": 2.79, "Mo182–Cl186": 2.71}, "height_of_its_Mo_above_the_undisturbed_layer's_highest_heavy_atom_Å": -3.4, "bonded_neighbours_Å": {"O90": "Si69 1.61, Mo182 1.91", "H91": "Cl186 1.33", "Mo182": "O184 1.68, O183 1.69, O90 1.91, Cl185 2.27, Cl186 2.71", "Cl186": "H91 1.33, Mo182 2.71"}, "bader_charges_e": {"O90": -1.41, "H91": 0.41, "Mo182": 2.6, "Cl186": -0.36}, "gap_eV": {"r²SCAN+rVV10": 2.67, "HSE06-D3(BJ)": 3.77}, "dipole_e_Å": 0.13}, {"state": "the surface without what leaves", "energy_eV": 0.96, "lengths_Å": {"Mo182–O90": 1.88}, "height_of_its_Mo_above_the_undisturbed_layer's_highest_heavy_atom_Å": -3.3, "bonded_neighbours_Å": {"O90": "Si69 1.64, Mo182 1.88", "Mo182": "O183 1.68, O184 1.68, O90 1.88, Cl185 2.26"}, "bader_charges_e": {"O90": -1.34, "Mo182": 2.57}, "gap_eV": {"r²SCAN+rVV10": 2.7, "HSE06-D3(BJ)": 3.78}, "dipole_e_Å": 0.27}], "notes_on_the_results": {"doubts": ["The search met a form of the layer that lies 0.21 eV below the one that it was given, and its energies count from that."]}}, {"sort": "an attack across the B–O bond that anchors the inhibitor", "equation": "O–[C₆H₁₂BO₂]* + MoO₂Cl₂ → O–MoOCl₂(O[C₆H₁₂BO₂])*", "outcome": "DFT converged a saddle. On the way in between the inhibitors, the potential found no hump that lay above both its own top of the reaction and a level 1.1 eV under the gas.", "doubts": ["Some of these results are doubtful; see the notes after them."], "values": [{"quantity": "energy of the saddle, from the layer and the gas apart", "eV": {"r²SCAN+rVV10": 0.53, "HSE06-D3(BJ)": 0.6, "optB88-vdW": 0.46, "rev-vdW-DF2": 0.72, "ωB97M-V": 0.61}, "agreement": "The slab's 5 methods with dispersion agree on the sign, and span 0.26 eV, or 49% of r²SCAN+rVV10's value."}, {"quantity": "barrier, from the bound precursor to the saddle", "eV": {"r²SCAN+rVV10": 0.99, "HSE06-D3(BJ)": 1.14, "optB88-vdW": 1.06, "rev-vdW-DF2": 1.1, "ωB97M-V": 1.13}, "agreement": "The slab's 5 methods with dispersion span 0.15 eV, or 15% of r²SCAN+rVV10's value."}, {"quantity": "reaction energy with all the products on the surface, from the layer and the gas apart", "eV": {"r²SCAN+rVV10": -0.23, "HSE06-D3(BJ)": -0.17, "optB88-vdW": -0.3, "rev-vdW-DF2": -0.02, "ωB97M-V": -0.12}, "agreement": "The slab's 5 methods with dispersion agree on the sign, and span 0.28 eV, or 122% of r²SCAN+rVV10's value."}], "states": [{"state": "the reaction's top", "energy_eV": 0.53, "lengths_Å": {"B140–O183": 1.49, "Mo182–O97": 2.1, "B140–O97": 1.83}, "height_of_its_Mo_above_the_undisturbed_layer's_highest_heavy_atom_Å": -2.3, "bonded_neighbours_Å": {"O97": "Si79 1.65, B140 1.83, Mo182 2.10", "B140": "O148 1.37, O141 1.39, O183 1.49, O97 1.83", "Mo182": "O184 1.66, O183 1.81, O97 2.10, Cl185 2.27, Cl186 2.28", "O183": "B140 1.49, Mo182 1.81"}, "bader_charges_e": {"O97": -1.48, "B140": 2.4, "Mo182": 2.56, "O183": -1.12}, "gap_eV": {"r²SCAN+rVV10": 1.21, "HSE06-D3(BJ)": 2.22}, "dipole_e_Å": 0.62}, {"state": "the products on the surface", "energy_eV": -0.23, "lengths_Å": {"B140–O183": 1.39, "Mo182–O97": 1.89, "B140–O97": 2.83}, "height_of_its_Mo_above_the_undisturbed_layer's_highest_heavy_atom_Å": -2.5, "bonded_neighbours_Å": {"O97": "Si79 1.64, Mo182 1.89", "B140": "O148 1.35, O141 1.37, O183 1.39", "Mo182": "O184 1.66, O183 1.87, O97 1.89, Cl185 2.32, Cl186 2.33", "O183": "B140 1.39, Mo182 1.87"}, "bader_charges_e": {"O97": -1.35, "B140": 2.4, "Mo182": 2.63, "O183": -1.26}, "gap_eV": {"r²SCAN+rVV10": 1.5, "HSE06-D3(BJ)": 2.54}, "dipole_e_Å": 0.37}], "positions_Å": {"the reaction's top": "Si79 11.41 6.45 14.94; O97 11.85 5.28 16.02; B140 13.55 5.27 16.68; O141 13.82 4.00 17.18; O148 14.43 5.70 15.73; Mo182 11.44 5.36 18.08; O183 13.05 6.14 17.79; O184 10.33 6.59 18.21; Cl185 11.81 4.73 20.22; Cl186 10.33 3.44 17.54"}, "notes_on_the_results": {"doubts": ["Its saddle wasn't followed down to the reactants and the products.", "The search met a form of the layer that lies 0.15 eV below the one that it was given, and its energies count from that."]}}], "rates": {"celsius": [250, 400, 550], "gas_pressure_Pa": 10, "log10_collisions_with_a_site_per_second": [4.2, 4.2, 4.1], "the_whole_molecule": {"vibrations": "estimated", "entropy_of_adsorption_J_per_mol_K_at_400_C_and_1_bar": -163, "desorption": {"log10_rate_constant_per_second": {"r²SCAN+rVV10": ["at once", "at once", "at once"], "rev-vdW-DF2": ["at once", "at once", "at once"], "optB88-vdW": [12.0, 13.0, "at once"], "HSE06-D3(BJ)": [12.6, "at once", "at once"], "ωB97M-V": [12.9, "at once", "at once"]}}, "log10_share_of_sites_taken_if_it_did_not_react": {"r²SCAN+rVV10": [-9.1, -9.9, -10.3], "rev-vdW-DF2": [-9.9, -10.5, -10.9], "optB88-vdW": [-7.8, -8.8, -9.5], "HSE06-D3(BJ)": [-8.4, -9.3, -9.9], "ωB97M-V": [-8.6, -9.5, -10.0], "spread": [2.1, 1.7, 1.4]}}, "reactions": [{"equation": "O–H* + MoO₂Cl₂ → O–MoO₂Cl* + HCl", "vibrations": "estimated", "over_its_transition_state_from_the_bound_molecule": {"log10_prefactor_per_second_at_400_C": 12.4, "arrhenius_activation_energy_eV_at_400_C": {"r²SCAN+rVV10": 1.62, "rev-vdW-DF2": 1.86, "optB88-vdW": 1.75, "HSE06-D3(BJ)": 1.76, "ωB97M-V": 1.56}, "log10_rate_constant_per_second": {"r²SCAN+rVV10": [-3.2, 0.3, 2.5], "rev-vdW-DF2": [-5.6, -1.6, 1.0], "optB88-vdW": [-4.5, -0.8, 1.6], "HSE06-D3(BJ)": [-4.6, -0.9, 1.6], "ωB97M-V": [-2.6, 0.7, 2.8], "spread": [3.0, 2.3, 1.8]}}, "log10_reverse_rate_constant_per_second": {"r²SCAN+rVV10": [11.3, 11.7, 12.0], "rev-vdW-DF2": [11.5, 11.9, 12.1], "optB88-vdW": [11.4, 11.8, 12.1], "HSE06-D3(BJ)": [11.2, 11.7, 12.0], "ωB97M-V": [10.9, 11.4, 11.8], "spread": [0.6, 0.5, 0.3]}, "log10_chance_that_a_colliding_molecule_reacts_before_it_leaves": {"r²SCAN+rVV10": [-16.5, -13.8, -12.0], "rev-vdW-DF2": [-19.7, -16.3, -14.0], "optB88-vdW": [-16.5, -13.8, -12.0], "HSE06-D3(BJ)": [-17.2, -14.3, -12.4], "ωB97M-V": [-15.5, -13.0, -11.3], "spread": [4.2, 3.3, 2.7]}, "log10_rate_per_site_per_second_if_it_were_the_only_reaction": {"r²SCAN+rVV10": [-12.3, -9.6, -7.8], "rev-vdW-DF2": [-15.5, -12.1, -9.9], "optB88-vdW": [-12.3, -9.6, -7.8], "HSE06-D3(BJ)": [-13.0, -10.2, -8.3], "ωB97M-V": [-11.3, -8.8, -7.2], "spread": [4.2, 3.3, 2.7]}}, {"equation": "O–[C₆H₁₂BO₂]* + MoO₂Cl₂ → O–MoOCl₂(O[C₆H₁₂BO₂])*, where the inhibitor's group is in square brackets", "note": "By r²SCAN+rVV10 at 250 °C its product mostly falls back, so its rate rests on the assumed further step, and would be higher if that is quicker.", "vibrations": "estimated", "over_its_transition_state_from_the_bound_molecule": {"log10_prefactor_per_second_at_400_C": 12.4, "arrhenius_activation_energy_eV_at_400_C": {"r²SCAN+rVV10": 1.05, "rev-vdW-DF2": 1.16, "optB88-vdW": 1.12, "HSE06-D3(BJ)": 1.2, "ωB97M-V": 1.18}, "log10_rate_constant_per_second": {"r²SCAN+rVV10": [2.3, 4.5, 5.9], "rev-vdW-DF2": [1.2, 3.7, 5.3], "optB88-vdW": [1.6, 4.0, 5.5], "HSE06-D3(BJ)": [0.8, 3.4, 5.0], "ωB97M-V": [1.0, 3.5, 5.1], "spread": [1.5, 1.1, 0.9]}}, "log10_reverse_rate_constant_per_second": {"r²SCAN+rVV10": [5.4, 7.1, 8.2], "rev-vdW-DF2": [5.6, 7.3, 8.4], "optB88-vdW": [5.3, 7.1, 8.2], "HSE06-D3(BJ)": [5.2, 7.0, 8.1], "ωB97M-V": [5.6, 7.3, 8.4], "spread": [0.4, 0.3, 0.3]}, "log10_rate_of_first_reaching_its_product_per_site_per_second": {"r²SCAN+rVV10": [-6.8, -5.4, -4.4], "rev-vdW-DF2": [-8.7, -6.8, -5.6], "optB88-vdW": [-6.2, -4.9, -4.0], "HSE06-D3(BJ)": [-7.5, -5.9, -4.8], "ωB97M-V": [-7.7, -6.0, -4.9], "spread": [2.5, 1.9, 1.6]}, "log10_rate_per_site_per_second_if_it_were_the_only_reaction": {"r²SCAN+rVV10": [-12.2, -12.5, -12.6], "rev-vdW-DF2": [-14.3, -14.1, -14.0], "optB88-vdW": [-11.5, -12.0, -12.2], "HSE06-D3(BJ)": [-12.8, -12.9, -13.0], "ωB97M-V": [-13.2, -13.3, -13.3], "spread": [2.8, 2.1, 1.8]}}]}}, "on_the_layer_with_one_molecule_missing": {"the_layer_alone": {"room_above_the_roomiest_site_Å": 4.0, "gap_eV": {"r²SCAN+rVV10": 5.45, "HSE06-D3(BJ)": 6.4}, "band_edges_from_the_vacuum_eV": {"r²SCAN+rVV10": {"highest_filled": -6.2, "lowest_empty": -0.75}, "HSE06-D3(BJ)": {"highest_filled": -6.97, "lowest_empty": -0.57}}, "dipole_e_Å": 0.44}, "binding": {"value": {"quantity": "adsorption energy of the whole precursor, which is negative where it binds", "eV": {"r²SCAN+rVV10": -0.64, "HSE06-D3(BJ)": -0.77, "optB88-vdW": -0.78, "rev-vdW-DF2": -0.51}, "agreement": "The slab's 4 methods with dispersion agree on the sign, and span 0.27 eV, or 42% of r²SCAN+rVV10's value."}, "held_by": "no bond or hydrogen bond, going by distances", "shortest_distances_Å": {"its Mo to the face's O": 3.09}, "height_of_its_Mo_above_the_undisturbed_layer's_highest_heavy_atom_Å": -2.8, "bader_charge_of_the_bound_molecule_e": -0.01}, "reactions": [{"sort": "exchange of its Cl with the face's O–H", "equation": "O–H* + MoO₂Cl₂ → O–MoO₂Cl* + HCl", "outcome": "DFT converged a saddle, which in the learned potential leads from the whole precursor to the products. On the way in between the inhibitors, the potential found no hump that lay above both its own top of the reaction and a level 1.1 eV under the gas.", "values": [{"quantity": "energy of the saddle, from the layer and the gas apart", "eV": {"r²SCAN+rVV10": 0.02, "HSE06-D3(BJ)": 0.04, "optB88-vdW": -0.05, "rev-vdW-DF2": 0.2}, "agreement": "The slab's 4 methods with dispersion disagree on the sign, and span 0.25 eV."}, {"quantity": "barrier, from the bound precursor to the saddle", "eV": {"r²SCAN+rVV10": 0.66, "HSE06-D3(BJ)": 0.81, "optB88-vdW": 0.73, "rev-vdW-DF2": 0.7}, "agreement": "The slab's 4 methods with dispersion span 0.15 eV, or 23% of r²SCAN+rVV10's value."}, {"quantity": "reaction energy with all the products on the surface, from the layer and the gas apart", "eV": {"r²SCAN+rVV10": -0.21, "HSE06-D3(BJ)": -0.28, "optB88-vdW": -0.36, "rev-vdW-DF2": -0.08}, "agreement": "The slab's 4 methods with dispersion agree on the sign, and span 0.28 eV, or 133% of r²SCAN+rVV10's value."}, {"quantity": "reaction energy with its last product in the gas, from the layer and the gas apart", "eV": {"r²SCAN+rVV10": 0.18, "HSE06-D3(BJ)": 0.13, "optB88-vdW": 0.1, "rev-vdW-DF2": 0.29}, "agreement": "The slab's 4 methods with dispersion agree on the sign, and span 0.19 eV, or 106% of r²SCAN+rVV10's value."}], "states": [{"state": "the reaction's top", "energy_eV": 0.02, "lengths_Å": {"H93–Cl165": 1.45, "Mo162–O92": 2.01, "O92–H93": 1.32, "Mo162–Cl165": 2.86}, "height_of_its_Mo_above_the_undisturbed_layer's_highest_heavy_atom_Å": -3.1, "bonded_neighbours_Å": {"O92": "Si71 1.65, Mo162 2.01", "H93": "Cl165 1.45", "Mo162": "O163 1.67, O164 1.69, O92 2.01, Cl166 2.29, Cl165 2.86", "Cl165": "H93 1.45, Mo162 2.86"}, "bader_charges_e": {"O92": -1.41, "H93": 0.5, "Mo162": 2.59, "Cl165": -0.54}, "gap_eV": {"r²SCAN+rVV10": 2.52, "HSE06-D3(BJ)": 3.68}, "dipole_e_Å": -0.01}, {"state": "the products on the surface", "energy_eV": -0.21, "lengths_Å": {"H93–Cl165": 1.3, "Mo162–O92": 1.88, "O92–H93": 3.82, "Mo162–Cl165": 3.73}, "height_of_its_Mo_above_the_undisturbed_layer's_highest_heavy_atom_Å": -3.2, "bonded_neighbours_Å": {"O92": "Si71 1.63, Mo162 1.88", "H93": "Cl165 1.30", "Mo162": "O163 1.67, O164 1.69, O92 1.88, Cl166 2.29", "Cl165": "H93 1.30"}, "bader_charges_e": {"O92": -1.38, "H93": 0.35, "Mo162": 2.61, "Cl165": -0.36}, "gap_eV": {"r²SCAN+rVV10": 2.97, "HSE06-D3(BJ)": 4.07}, "dipole_e_Å": -0.08}, {"state": "the surface without what leaves", "energy_eV": 0.18, "lengths_Å": {"Mo162–O92": 1.88}, "height_of_its_Mo_above_the_undisturbed_layer's_highest_heavy_atom_Å": -3.2, "bonded_neighbours_Å": {"O92": "Si71 1.64, Mo162 1.88", "Mo162": "O163 1.67, O164 1.69, O92 1.88, Cl166 2.28"}, "bader_charges_e": {"O92": -1.37, "Mo162": 2.6}, "gap_eV": {"r²SCAN+rVV10": 2.88, "HSE06-D3(BJ)": 3.97}, "dipole_e_Å": 0.09}], "positions_Å": {"the reaction's top": "Si71 10.27 0.82 14.48; O92 11.28 0.99 15.77; H93 12.10 0.07 16.26; Mo162 11.08 1.79 17.60; O163 10.02 0.69 18.26; O164 10.10 3.10 17.21; Cl165 12.87 -0.43 17.39; Cl166 12.17 2.41 19.51"}}, {"sort": "an attack across the B–O bond that anchors the inhibitor", "equation": "O–[C₆H₁₂BO₂]* + MoO₂Cl₂ → O–MoOCl₂(O[C₆H₁₂BO₂])*", "outcome": "DFT converged a saddle, which in the learned potential leads from the whole precursor to the products. On the way in between the inhibitors, the potential found no hump that lay above both its own top of the reaction and a level 1.1 eV under the gas.", "values": [{"quantity": "energy of the saddle, from the layer and the gas apart", "eV": {"r²SCAN+rVV10": 0.88, "HSE06-D3(BJ)": 0.93, "optB88-vdW": 0.82, "rev-vdW-DF2": 0.99}, "agreement": "The slab's 4 methods with dispersion agree on the sign, and span 0.17 eV, or 19% of r²SCAN+rVV10's value."}, {"quantity": "barrier, from the bound precursor to the saddle", "eV": {"r²SCAN+rVV10": 1.51, "HSE06-D3(BJ)": 1.7, "optB88-vdW": 1.6, "rev-vdW-DF2": 1.5}, "agreement": "The slab's 4 methods with dispersion span 0.20 eV, or 13% of r²SCAN+rVV10's value."}, {"quantity": "reaction energy with all the products on the surface, from the layer and the gas apart", "eV": {"r²SCAN+rVV10": -0.17, "HSE06-D3(BJ)": -0.19, "optB88-vdW": -0.23, "rev-vdW-DF2": -0.03}, "agreement": "The slab's 4 methods with dispersion agree on the sign, and span 0.20 eV, or 118% of r²SCAN+rVV10's value."}], "states": [{"state": "the reaction's top", "energy_eV": 0.88, "lengths_Å": {"B120–O163": 1.47, "Mo162–O98": 2.11, "B120–O98": 1.86}, "height_of_its_Mo_above_the_undisturbed_layer's_highest_heavy_atom_Å": -2.3, "bonded_neighbours_Å": {"O98": "Si79 1.66, B120 1.86, Mo162 2.11", "B120": "O121 1.39, O128 1.39, O163 1.47, O98 1.86", "Mo162": "O164 1.66, O163 1.81, O98 2.11, Cl165 2.27, Cl166 2.27", "O163": "B120 1.47, Mo162 1.81"}, "bader_charges_e": {"O98": -1.46, "B120": 2.42, "Mo162": 2.56, "O163": -1.17}, "gap_eV": {"r²SCAN+rVV10": 1.04, "HSE06-D3(BJ)": 2.04}, "dipole_e_Å": 0.44}, {"state": "the products on the surface", "energy_eV": -0.17, "lengths_Å": {"B120–O163": 1.37, "Mo162–O98": 1.88, "B120–O98": 3.2}, "height_of_its_Mo_above_the_undisturbed_layer's_highest_heavy_atom_Å": -2.6, "bonded_neighbours_Å": {"O98": "Si79 1.64, Mo162 1.88", "B120": "O128 1.36, O121 1.36, O163 1.37", "Mo162": "O164 1.66, O163 1.86, O98 1.88, Cl166 2.32, Cl165 2.33", "O163": "B120 1.37, Mo162 1.86"}, "bader_charges_e": {"O98": -1.33, "B120": 2.41, "Mo162": 2.65, "O163": -1.3}, "gap_eV": {"r²SCAN+rVV10": 1.67, "HSE06-D3(BJ)": 2.7}, "dipole_e_Å": 0.2}]}], "rates": {"celsius": [250, 400, 550], "gas_pressure_Pa": 10, "log10_collisions_with_a_site_per_second": [4.2, 4.2, 4.1], "the_whole_molecule": {"vibrations": "estimated", "entropy_of_adsorption_J_per_mol_K_at_400_C_and_1_bar": -163, "desorption": {"log10_prefactor_per_second_at_400_C": 16.4, "arrhenius_activation_energy_eV_at_400_C": {"r²SCAN+rVV10": 0.49, "optB88-vdW": 0.63, "HSE06-D3(BJ)": 0.62}, "log10_rate_constant_per_second": {"r²SCAN+rVV10": [11.7, 12.7, "at once"], "rev-vdW-DF2": [12.9, "at once", "at once"], "optB88-vdW": [10.3, 11.7, 12.5], "HSE06-D3(BJ)": [10.4, 11.8, 12.6], "spread": [2.6, null, null]}}, "log10_share_of_sites_taken_if_it_did_not_react": {"r²SCAN+rVV10": [-7.4, -8.6, -9.3], "rev-vdW-DF2": [-8.7, -9.6, -10.1], "optB88-vdW": [-6.1, -7.5, -8.4], "HSE06-D3(BJ)": [-6.2, -7.6, -8.5], "spread": [2.6, 2.1, 1.7]}}, "reactions": [{"equation": "O–H* + MoO₂Cl₂ → O–MoO₂Cl* + HCl", "vibrations": "calculated and estimated", "over_its_transition_state_from_the_bound_molecule": {"log10_prefactor_per_second_at_400_C": 11.7, "arrhenius_activation_energy_eV_at_400_C": {"r²SCAN+rVV10": 0.53, "rev-vdW-DF2": 0.57, "optB88-vdW": 0.59, "HSE06-D3(BJ)": 0.68}, "log10_rate_constant_per_second": {"r²SCAN+rVV10": [6.7, 7.8, 8.5], "rev-vdW-DF2": [6.3, 7.5, 8.3], "optB88-vdW": [6.1, 7.3, 8.1], "HSE06-D3(BJ)": [5.2, 6.7, 7.6], "spread": [1.5, 1.1, 0.9]}}, "log10_reverse_rate_constant_per_second": {"r²SCAN+rVV10": [10.5, 11.1, 11.5], "rev-vdW-DF2": [10.1, 10.8, 11.3], "optB88-vdW": [9.8, 10.5, 11.0], "HSE06-D3(BJ)": [9.7, 10.5, 11.0], "spread": [0.8, 0.6, 0.5]}, "desorption_of_its_by_product": {"log10_prefactor_per_second_at_400_C": 15.7, "arrhenius_activation_energy_eV_at_400_C": {"r²SCAN+rVV10": 0.37, "rev-vdW-DF2": 0.34, "optB88-vdW": 0.44, "HSE06-D3(BJ)": 0.38}, "log10_rate_constant_per_second": {"r²SCAN+rVV10": [12.1, 12.9, "at once"], "rev-vdW-DF2": [12.3, 13.1, "at once"], "optB88-vdW": [11.4, 12.4, 13.0], "HSE06-D3(BJ)": [12.0, 12.8, "at once"], "spread": [0.9, 0.7, null]}}, "log10_chance_that_a_colliding_molecule_reacts_before_it_leaves": {"r²SCAN+rVV10": [-5.0, -5.0, -4.9], "rev-vdW-DF2": [-6.6, -6.2, -5.9], "optB88-vdW": [-4.3, -4.4, -4.4], "HSE06-D3(BJ)": [-5.2, -5.1, -5.0], "spread": [2.3, 1.8, 1.5]}, "log10_rate_per_site_per_second_if_it_were_the_only_reaction": {"r²SCAN+rVV10": [-0.8, -0.8, -0.8], "rev-vdW-DF2": [-2.4, -2.1, -1.8], "optB88-vdW": [0.0, -0.2, -0.3], "HSE06-D3(BJ)": [-1.0, -0.9, -0.9], "spread": [2.4, 1.9, 1.5]}}, {"equation": "O–[C₆H₁₂BO₂]* + MoO₂Cl₂ → O–MoOCl₂(O[C₆H₁₂BO₂])*, where the inhibitor's group is in square brackets", "note": "By r²SCAN+rVV10 at 250 °C its product mostly falls back, so its rate rests on the assumed further step, and would be higher if that is quicker.", "vibrations": "estimated", "over_its_transition_state_from_the_bound_molecule": {"log10_prefactor_per_second_at_400_C": 11.7, "log10_rate_constant_per_second": {"r²SCAN+rVV10": [-2.0, 1.0, 3.0], "rev-vdW-DF2": [-1.9, 1.1, 3.1], "optB88-vdW": [-2.8, 0.4, 2.5], "HSE06-D3(BJ)": [-3.8, -0.4, 1.8], "spread": [1.9, 1.5, 1.3]}}, "log10_rate_per_site_per_second_if_it_were_the_only_reaction": {"r²SCAN+rVV10": [-12.1, -12.5, -12.8], "rev-vdW-DF2": [-13.4, -13.5, -13.6], "optB88-vdW": [-11.5, -12.0, -12.4], "HSE06-D3(BJ)": [-11.9, -12.3, -12.6], "spread": [1.9, 1.5, 1.2]}}]}}, "run_times": ["annealing of the layer with the learned potential PET-MAD and D3(BJ), 2 runs (161 to 181 atoms): 617 to 1,105 s each on 16 vCPUs (AMD EPYC).", "search for the precursor's poses on the layer with the learned potential PET-MAD and D3(BJ), 2 runs (166 to 186 atoms): 781 to 886 s each on 16 vCPUs (AMD EPYC, Intel Xeon).", "search for the precursor's reaction in the layer with the learned potential PET-MAD and D3(BJ), 4 runs (166 to 186 atoms): 3,701 to 4,325 s each on 16 vCPUs (AMD EPYC).", "r²SCAN+rVV10 relaxation of a molecule in the DFT code, with the learned potential PET-MAD choosing the steps, 2 runs (2 to 5 atoms): 15 to 22 s each on 8 vCPUs (AMD EPYC).", "r²SCAN+rVV10 single point of a molecule in the DFT code, with a search for lower electronic states, 2 runs (2 to 5 atoms): 16 to 33 s each on 8 vCPUs (AMD EPYC).", "r²SCAN+rVV10 relaxation, with the learned potential PET-MAD choosing the steps, 22 runs (161 to 186 atoms): 27 to 251 s each on 16 vCPUs (AMD EPYC, Intel Xeon).", "anneals by molecular dynamics, and relaxations with a learned potential, and not DFT, 8 runs (166 to 186 atoms): 128 to 188 s each on one shared H100.", "r²SCAN+rVV10 single point, with a search for lower electronic states, 15 runs (161 to 186 atoms): 85 to 533 s each on 16 vCPUs (AMD EPYC, Intel Xeon).", "r²SCAN+rVV10 search for a saddle in the DFT code, with the learned potential PET-MAD choosing the steps, 7 runs (166 to 186 atoms): 70 to 269 s each on 16 vCPUs (AMD EPYC, Intel Xeon).", "rev-vdW-DF2 single point, with a search for lower electronic states, 3 runs (161 to 181 atoms): 70 to 134 s each on 16 vCPUs (AMD EPYC, Intel Xeon).", "optB88-vdW single point, with a search for lower electronic states, 3 runs (161 to 181 atoms): 142 to 235 s each on 16 vCPUs (Intel Xeon).", "HSE06-D3(BJ) single point, with a search for lower electronic states, 3 runs (161 to 181 atoms): 266 to 557 s each on 16 vCPUs (AMD EPYC, Intel Xeon).", "ωB97M-V single point, with a search for lower electronic states, 2 runs (181 atoms): 707 to 2,397 s each on 16 vCPUs (AMD EPYC, Intel Xeon).", "rev-vdW-DF2 single point of a molecule in the DFT code, with a search for lower electronic states, 2 runs (2 to 5 atoms): 15 to 16 s each on 8 vCPUs (AMD EPYC).", "optB88-vdW single point of a molecule in the DFT code, with a search for lower electronic states, 2 runs (2 to 5 atoms): 11 to 15 s each on 8 vCPUs (AMD EPYC).", "HSE06-D3(BJ) single point of a molecule in the DFT code, with a search for lower electronic states, 2 runs (2 to 5 atoms): 14 to 23 s each on 8 vCPUs (AMD EPYC).", "ωB97M-V single point of a molecule in the DFT code, with a search for lower electronic states, 2 runs (2 to 5 atoms): 35 to 38 s each on 8 vCPUs (AMD EPYC).", "rev-vdW-DF2 single points on 6 structures in the DFT code, with a search for lower electronic states, 2 runs (166 to 186 atoms): 822 to 953 s each on 16 vCPUs (Intel Xeon).", "optB88-vdW single points on 6 structures in the DFT code, with a search for lower electronic states, 2 runs (166 to 186 atoms): 261 to 674 s each on 16 vCPUs (AMD EPYC, Intel Xeon).", "HSE06-D3(BJ) single points on 6 structures in the DFT code, with a search for lower electronic states, 2 runs (166 to 186 atoms): 1,888 to 7,254 s each on 16 vCPUs (Intel Xeon).", "ωB97M-V single points on 6 structures in the DFT code, with a search for lower electronic states (186 atoms): 9,036 s on 16 vCPUs (Intel Xeon).", "r²SCAN+rVV10 force constants by finite differences in the DFT code, 2 runs (161 to 166 atoms): 366 to 1,080 s each on 16 vCPUs (Intel Xeon).", "r²SCAN+rVV10 force constants by finite differences in the DFT code (5 atoms): 143 s on 8 vCPUs (AMD EPYC)."]}